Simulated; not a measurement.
{"formula": "SnSiSe3", "space_group": "P2_1/c", "property": "self-trapping of a carrier as a small polaron", "of": {"carrier": "electron"}, "method": {"name": "r²SCAN+rVV10 supercell at one k-point, searched from several distortions in PBEsol, with the carrier's self-interaction avoided by taking its energy from an orbital of the distorted, neutral cell and its forces from a run with a twentieth of it, and corrected for the cell's size", "program": "VASP 6.6.1, with our DFT code for the permittivities, and pydefect 0.10.1 for the correction", "known_error": "In 34 cases in oxides and halides, of which only three were free holes, it agreed with measurement on whether a carrier traps itself."}, "notes": ["A starting distortion around a single atom was calculated for Sn and Si, and for no other element.", "Only a few of the crystal's bonds and sites were distorted, so a trap elsewhere isn't ruled out.", "The values leave out spin–orbit coupling.", "The remaining notes are on the crystal's structure and ground state.", "The gap in r²SCAN+rVV10 is typically 20 to 30% too narrow, by our tests."], "caution": "Some of these results are doubtful; see the notes after them.", "structure": {"cell": {"a": 7.502, "b": 10.893, "c": 7.007, "beta": 105.83}, "sites": [["Sn", "4e", 0.1307, 0.0617, 0.2821], ["Si", "4e", 0.3125, 0.7151, 0.4887], ["Se", "4e", 0.0481, 0.6756, 0.9072], ["Se", "4e", 0.23, 0.5156, 0.4224], ["Se", "4e", 0.5102, 0.7237, 0.8065]], "relaxed_in": "r²SCAN+rVV10", "starting_structure": "a calculated one from the Alexandria database"}, "values": {"trapping_energy_eV": 0.0}, "ground_state": {"method": "r²SCAN+rVV10", "program": "our DFT code", "energy_above_hull_meV_per_atom": 10, "magnetic_order": "none"}, "notes_on_the_results": {"notes": ["The supercell has 60 atoms, and its images lie 10.9 Å apart. In that cell, at one mean-value k-point, away from Γ, VASP relaxed four starting distortions with PBEsol, and then with r²SCAN+rVV10 the lowest that stayed localised and the likeliest that didn't. In r²SCAN+rVV10, at that k-point, the undistorted cell's lowest empty orbital is 51% on Sn, 38% on Se and 11% on Si, counting only what lies within spheres about the atoms, which would miss much of it if it is s-like.", "No self-trapped electron was found. Held on and around one Si (one with 4 Se neighbours), it costs 0.07 eV more than a free electron at the conduction-band bottom, and is on the verge of spreading out. So the trapping energy is given as 0, though that cost is within this method's error. A large polaron, wider than the cell, isn't ruled out."]}, "run_times": {"this_property": ["Our DFT code, r²SCAN single point (20 atoms, 20 k-points): 14 s on 4 vCPUs (AMD EPYC).", "Our DFT code, r²SCAN single point (20 atoms, 90 k-points): 15 s on 16 vCPUs (AMD EPYC).", "Our DFT code, r²SCAN single point with band energies, 5 runs (20 atoms, 20 k-points): from 10 s (bands at 15 k-points) to 21 s (bands at 62 k-points) on 16 vCPUs (AMD EPYC), summing to 74 s.", "Our DFT code, r²SCAN single point with band energies (20 atoms, 20 k-points, bands at 4 k-points): 18 s on 4 vCPUs (AMD EPYC).", "Our DFT code, r²SCAN DFPT Γ-point phonons, permittivity and Born charges with their ground state (20 atoms, 36 k-points, further k-points of its own for the field's response): 4.3 min on 16 vCPUs (Intel Xeon).", "pydefect, finite-size charge corrections, 3 runs: 2 to 5 s each on 4 vCPUs (AMD EPYC), summing to 11 s."]}}